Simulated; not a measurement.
{"formula": "BaCaCdBi2", "space_group": "Cmc2_1", "property": "effective masses", "method": {"name": "r²SCAN+rVV10 without spin–orbit coupling or phonons, as the bare bands' conductivity masses, averaged over each edge's carriers at 300 K", "program": "The DFT code and BoltzTraP2 26.3.1", "known_error": "In our tests on two lead chalcogenides, of whose gaps spin–orbit coupling takes much, masses without it were about four times the measured ones or more."}, "notes": ["A carrier's mass is the harmonic mean over directions.", "The distance to the next band is the least at one k-point, among the states within 0.1 eV of the edge.", "The remaining notes are on the crystal's structure and ground state.", "Without spin–orbit coupling, the gap in r²SCAN+rVV10 of a compound of Pb, Bi or Po can be far wider than the real one, as it is in PbTe and Bi₂Te₃.", "With spin–orbit coupling a gap in r²SCAN+rVV10 is usually too narrow, so it needn't be nearer the real one than the gap without."], "caution": "Some of these results are doubtful; see the notes after them.", "structure": {"cell": {"a": 4.834, "b": 18.937, "c": 7.513}, "sites": [["Ba", "4a", 0, 0.1981, 0], ["Ca", "4a", 0, 0.0186, 0.3079], ["Cd", "4a", 0, 0.406, 0.1375], ["Bi", "4a", 0, 0.1672, 0.516], ["Bi", "4a", 0, 0.4391, 0.5305]], "relaxed_in": "r²SCAN+rVV10", "starting_structure": "a calculated one, made by putting other elements into a structure from the Materials Project or the Crystallography Open Database and relaxing it with the learned potential PET-OMat"}, "values": {"electron_mass_mₑ": 0.22, "electron_masses_by_direction_mₑ": {"along a": 0.12, "along c": 0.3, "along b": 0.45}, "electron_density_of_states_mass_mₑ": 0.29, "effective_density_of_conduction_states_at_300_K_per_cm3": 3.9e+18, "conduction_bottom_at": "Γ", "distance_to_the_next_conduction_band_eV": 0.32, "hole_mass_mₑ": 0.23, "hole_masses_by_direction_mₑ": {"along c": 0.1, "along a": 0.52, "along b": 0.62}, "hole_density_of_states_mass_mₑ": 0.31, "effective_density_of_valence_states_at_300_K_per_cm3": 4.3e+18, "valence_top_at": "Γ", "distance_to_the_next_valence_band_eV": 0.02}, "ground_state": {"method": "r²SCAN+rVV10", "program": "dft", "energy_above_hull_meV_per_atom": 0, "magnetic_order": "none"}, "notes_on_the_results": {"notes": ["Spin–orbit coupling, which is left out, takes much of HSE06's gap, so the real masses may be far from these, and even several times lighter.", "With spin–orbit coupling HSE06 leaves little or no gap, so the real crystal may be a semimetal without these band edges."]}, "run_times": {"this_property": ["r²SCAN+rVV10 single point with band energies, 6 runs (10 atoms, 80 k-points): from 15 s (bands at 40 k-points) to 31 s (bands at 320 k-points) on 16 vCPUs (AMD EPYC), summing to 2.3 min.", "BoltzTraP2, band interpolation and Boltzmann transport (10 atoms, 5 bands, 555 irreducible k-points): 10 s on 4 vCPUs (Intel Xeon).", "Together these used 37 vCPU-minutes."]}}